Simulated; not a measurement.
{"formula": "Fe3Al2Si", "space_group": "P6_3/mmc", "property": "orbital make-up of the electronic states", "method": {"name": "r²SCAN, with Löwdin's projections of the states", "program": "our DFT code", "known_error": "In our tests on 61 crystals, our DFT code and VASP agreed within 0.05 eV on a centre and 1 point on a share nine times in ten, but another choice of orbitals often changes a share by 10 to 60% of itself, and typically moves a centre by 0.1 eV, or by 0.3 for an early metal's d and 0.7 for a metal's p."}, "notes": ["Our DFT code projects the states on free atoms' orbitals, made orthogonal by Löwdin's method, and our own script averages over energy, so counts and shares are approximate.", "A shell's centre is the mean energy of the middle 80% of its filled states, over all its element's atoms, and its marks are the means around their 10% and 90% points. Its count includes its share of the bonds, so a formally empty shell has one too.", "Energies are from the Fermi level, and states are counted down to −12 eV, or −17 for Al 3p and Si 3p. A shell may have gaps between its marks, so its centre is a mean and needn't be a level. Weight in a distant band can pull a mark far out, and the centre too.", "Densities of states are of both spins, and are converged to about 5%, except beside narrow peaks and in dips. Those at the Fermi level are averaged over about 0.1 eV, so beside a steep edge they take in its tail.", "The rest of the states lies in shells that aren't named, such as most elements' outer s, or in no orbital, as between the atoms. Most metals' empty p shells aren't projected on, so their neighbours' counts and shares take in part of that weight.", "The remaining notes are on the crystal's structure and ground state.", "r²SCAN can give a metal moments that are too large, or that the real one lacks, and can choose the wrong order."], "structure": {"cell": {"a": 4.834, "c": 7.405}, "sites": [["Fe", "6h", 0.1704, 0.3408, 0.25], ["Al", "4f", "1/3", "2/3", 0.5635], ["Si", "2a", 0, 0, 0]], "relaxed_in": "r²SCAN", "starting_structure": "a calculated one from the Alexandria database"}, "values": {"filled_shells": {"Fe 3d": {"electrons_per_atom": 6.9, "centre_eV": -2.44, "lower_mark_eV": -4.7, "upper_mark_eV": -0.7}, "Al 3p": {"electrons_per_atom": 2.4, "centre_eV": -4.14, "lower_mark_eV": -9.0, "upper_mark_eV": -0.9}, "Si 3p": {"electrons_per_atom": 3.0, "centre_eV": -4.61, "lower_mark_eV": -7.8, "upper_mark_eV": -1.1}}, "states_at_the_fermi_level_per_eV_per_atom": 0.37, "mean_states_per_eV_per_atom_in_ranges_from_the_fermi_level": {"−1.5 to 0 eV": 0.77, "−0.3 to 0 eV": 0.62, "0 to 0.3 eV": 0.25, "0 to 1.5 eV": 0.41}, "shares_at_the_fermi_level_percent": {"Fe 3d": 77, "Al 3p": 10, "Si 3p": 7, "the rest": 7}, "states_at_the_fermi_level_per_eV_per_atom_of_its_element": {"Fe 3d": 0.56, "Al 3p": 0.11, "Si 3p": 0.15}}, "ground_state": {"method": "r²SCAN", "program": "our DFT code", "energy_above_hull_meV_per_atom": 0, "magnetic_order": "antiferromagnetic"}, "notes_on_the_results": {"notes": ["Within 1.5 eV of the Fermi level the density of states, per eV and atom and averaged over about 0.1 eV, is highest (1.44) at −1.10 eV. It stays above half of that from −1.38 to −0.78 eV. Within 1.5 eV of the Fermi level it is lowest (0.24) at +0.15 eV."]}, "run_times": {"this_property": ["Our DFT code, r²SCAN single point with density of states (12 atoms, 405 k-points, 2,304-point k-mesh for the density of states, spin-polarised): 40 s on 16 vCPUs (AMD EPYC)."]}}